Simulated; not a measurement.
{"formula": "Zr0.5La0.5Ge", "space_group": "Pnma", "property": "random alloy", "of": {"alloy": "Zr1-xLaxGe", "x": 0.5}, "method": {"name": "r²SCAN on a special quasirandom cell of 64 atoms, at 0 K and without the entropy of mixing", "program": "The DFT code, and icet 4.0 for the arrangement", "known_error": "We have no test on such alloys, and in our tests on eight alloys of two metals, the mixing energy missed the measured or fitted one by 17 meV per atom on average, and by 48 in Cu–Au."}, "notes": ["The cell's spins were started in the antiferromagnetic order that was found for LaGe. No other start was tried, so a lower state may exist, and a real alloy's spins may be disordered. The mixing energy is taken from each end member's own lowest state, which for ZrGe has no moments."], "caution": "Some of these results are doubtful; see the notes after them.", "structure": {"cell": {"a": 7.692, "b": 4.132, "c": 5.777}, "sites": [[{"Zr": 0.5, "La": 0.5}, "4c", 0.1788, 0.25, 0.1321], ["Ge", "4c", 0.0485, 0.25, 0.6544]], "relaxed_in": "r²SCAN", "starting_structure": "one between the relaxed ZrGe and LaGe, both begun in the structure of ZrGe, which is a calculated one from the Materials Project"}, "values": {"mixing_energy_meV_per_atom": 111.1, "interaction_parameter_eV_per_shared_site": 0.889, "formation_energy_eV_per_atom": -0.79, "net_spin_moment_μB_per_atom": 0.0, "density_g_per_cm3": 6.8, "volume_Å3_per_atom": 22.93, "volume_above_vegards_law_percent": 1.2}, "ground_state": {"method": "r²SCAN", "program": "dft", "energy_above_hull_meV_per_atom": 125}, "notes_on_the_results": {"notes": ["Those differ slightly, which adds to the error of any difference between the runs, and can by itself fail a check.", "Among measured and predicted phases the hull is of Zr5Ge4 (P4_12_12), LaGe (Cmcm) and La3Ge5 (Fdd2), and lies 14 meV per atom below the end members in this structure, from which the mixing energy is taken.", "The mixing energy takes the end members on the cell's own k-points, and would be 111.0 meV per atom with them on their usual meshes. In our tests on small cells of metals, the k-points left errors of up to 4 meV per atom in the mixing energy.", "The cell ended with next to no moment.", "The structure is the supercell's average, in ZrGe's symmetry, and the atoms lie up to 0.41 Å from its sites. A learned potential took the relaxation's first steps, and DFT finished it.", "The formation energy is relative to ω-Zr (lower in r²SCAN than its usual form), double hcp La and diamond Ge."]}, "run_times": {"this_property": ["r²SCAN single point, 5 runs (8 atoms): from 6 s (72 k-points, spin-polarised) to 18 s (600 k-points) on 4 vCPUs, summing to 51 s.", "r²SCAN relaxation, 2 runs (8 atoms): 9 s (120 k-points, 6 steps) and 10 s (240 k-points, 4 steps) on 4 vCPUs.", "r²SCAN single point with band energies, 2 runs (8 atoms, 280 k-points): 7 s (bands at 25 k-points) and 21 s (bands at 270 k-points) on 4 vCPUs.", "r²SCAN single point with band energies (8 atoms, 280 k-points, bands at 797 k-points): 14 s on 16 vCPUs (AMD EPYC).", "r²SCAN single point with band energies (8 atoms, 280 k-points, bands at 25 k-points): 3 s on one H100 GPU.", "The learned potential PET-MAD, first guess at the structure, which DFT may not use (8 atoms): 12 s on 4 vCPUs (AMD EPYC).", "r²SCAN single point, 8 runs (8 atoms): from 14 s (144 k-points, light settings) to 61 s (144 k-points, spin-polarised, light settings) on 4 vCPUs (Intel Xeon), summing to 4.8 min.", "r²SCAN single point, 6 runs: from 15 s (16 atoms, 72 k-points, spin-polarised, light settings) to 3.5 min (8 atoms, 640 k-points, spin-polarised) on 16 vCPUs (Intel Xeon), summing to 6.5 min.", "r²SCAN relaxation, 3 runs: from 9 s (8 atoms, 200 k-points, 5 steps) to 56 min (64 atoms, 36 k-points, spin-polarised, 6 steps) on 16 vCPUs (Intel Xeon), summing to 56 min.", "r²SCAN single point with band energies (8 atoms, 400 k-points, bands at 197 k-points, spin-polarised): 68 s on 16 vCPUs (Intel Xeon).", "The learned potential PET-OMat, relaxations of the shaken end members, with the choice of their supercell (64 atoms): 26 s on 4 vCPUs (AMD EPYC).", "icet and the learned potential PET-OMat, search for a special quasirandom structure, and its relaxation to start DFT from (64 atoms): 49 s on 4 vCPUs (AMD EPYC).", "r²SCAN relaxation (64 atoms, 36 k-points, spin-polarised, 7 steps): 4.0 h on 16 vCPUs (Intel Xeon).", "r²SCAN single point (64 atoms, 80 k-points, spin-polarised): 87 min on 32 vCPUs (Intel Xeon).", "Together these used 128 vCPU-hours and 3 s of an H100.", "Its runs, timed or not, include those on its pure end members."]}}